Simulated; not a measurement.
{"formula": "Ba2MgAsP", "space_group": "Cmc2_1", "property": "orbital make-up of the electronic states", "method": {"name": "r²SCAN+rVV10, with Löwdin's projections of the states", "program": "our DFT code", "known_error": "In our tests on 61 crystals, our DFT code and VASP agreed within 0.05 eV on a centre and 1 point on a share nine times in ten, but another choice of orbitals often changes a share by 10 to 60% of itself, and typically moves a centre by 0.1 eV, or by 0.3 for an early metal's d and 0.7 for a metal's p."}, "notes": ["Our DFT code projects the states on free atoms' orbitals, made orthogonal by Löwdin's method, and our own script averages over energy, so counts and shares are approximate.", "A shell's centre is the mean energy of the middle 80% of its filled states, over all its element's atoms, and its marks are the means around their 10% and 90% points. Its count includes its share of the bonds, so a formally empty shell has one too.", "Energies are from the valence-band top, and states are counted down to −17 eV. A shell may have gaps between its marks, so its centre is a mean and needn't be a level. Weight in a distant band can pull a mark far out, and the centre too.", "The shares of the highest filled and the lowest empty state are means over any states that are degenerate with them. Those within 0.3 eV can differ, since a flatter band nearby can outweigh that state.", "The rest of the states lies in shells that aren't named, such as most elements' outer s, or in no orbital, as between the atoms. Most metals' empty p shells aren't projected on, so their neighbours' counts and shares take in part of that weight.", "The empty d shell of Ba is projected on for the shares, and not for the counts.", "The d shell of Ba is wide enough to take in part of the neighbours' states, so its weight in the filled states can be too high.", "These states are calculated without spin–orbit coupling, which would split Ba 5p.", "The remaining notes are on the crystal's structure and ground state.", "The gap in r²SCAN+rVV10 is typically 20 to 30% too narrow, by our tests."], "structure": {"cell": {"a": 4.539, "b": 17.186, "c": 7.99}, "sites": [["Ba", "4a", 0, 0.0417, 0], ["Ba", "4a", 0, 0.2008, 0.3191], ["Mg", "4a", 0, 0.4087, 0.1383], ["As", "4a", 0, 0.1686, 0.7116], ["P", "4a", 0, 0.4466, 0.8044]], "relaxed_in": "r²SCAN+rVV10", "starting_structure": "a calculated one, made by putting other elements into a structure from the Materials Project or the Crystallography Open Database and relaxing it with the learned potential PET-OMat"}, "values": {"filled_shells": {"Ba 5p": {"electrons_per_atom": 6.0, "centre_eV": -12.93, "lower_mark_eV": -13.4, "upper_mark_eV": -12.1}, "As 4s": {"electrons_per_atom": 1.8, "centre_eV": -9.25, "lower_mark_eV": -10.5, "upper_mark_eV": -8.7}, "As 4p": {"electrons_per_atom": 5.0, "centre_eV": -1.22, "lower_mark_eV": -2.7, "upper_mark_eV": -0.5}, "P 3p": {"electrons_per_atom": 5.0, "centre_eV": -1.1, "lower_mark_eV": -2.5, "upper_mark_eV": -0.4}}, "shares_within_0.3_eV_of_the_valence_band_top_percent": {"P 3p": 60, "As 4p": 22, "Ba 5d": 14, "the rest": 5}, "shares_within_0.3_eV_of_the_conduction_band_bottom_percent": {"Ba 5d": 83, "As 4p": 3, "P 3p": 3, "As 4s": 1, "the rest": 10}, "shares_of_the_highest_filled_state_percent": {"P 3p": 69, "As 4p": 15, "Ba 5d": 12, "the rest": 4}, "shares_of_the_lowest_empty_state_percent": {"Ba 5d": 87, "P 3p": 2, "As 4p": 2, "the rest": 9}}, "ground_state": {"method": "r²SCAN+rVV10", "program": "our DFT code", "energy_above_hull_meV_per_atom": 9, "magnetic_order": "none"}, "notes_on_the_results": {"notes": ["The highest energy at which Ba 5p holds most of the states is −12.45 eV, and the next band begins 2.70 eV above that."]}, "run_times": {"this_property": ["Our DFT code, r²SCAN+rVV10 single point with density of states, 2 runs (10 atoms, 144 k-points, 1,183-point k-mesh for the density of states): 55 s each on 16 vCPUs (AMD EPYC).", "Of these, the runs added for the analysis of the shells (methods run: r²SCAN+rVV10) used 15 vCPU-minutes.", "Of these, the runs added for the analysis of the band edges (methods run: r²SCAN+rVV10) used 15 vCPU-minutes.", "A calculation may also rest on runs that weren't added for it."]}}